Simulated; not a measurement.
{"formula": "ZnGa2O4", "space_group": "Fd-3m", "property": "pair of antisites", "of": {"defect": "Ga and Zn on each other's sites", "charge": 0}, "method": {"name": "r²SCAN supercell, relaxed in a fixed cell", "program": "dft", "known_error": "It wasn't checked against measurement; in seven tests a larger cell changed it by up to 0.34 eV, and may change it by more where the two atoms aren't neighbours or leave their sites."}, "notes": ["Two nearby atoms of unlike elements, from among Ga and Zn, were exchanged in a supercell of 84 atoms that repeats every 10.2 Å, and all atoms were relaxed in the fixed cell.", "Only the neutral defect was calculated, though in a crystal with a gap a charged one may cost less.", "The remaining notes are on the crystal's structure and ground state.", "The gap in r²SCAN is typically 20 to 30% too narrow, by our tests."], "caution": "The crystal's structure or ground state is in some doubt; see the notes after the results.", "structure": {"origin_choice": 2, "cell": {"a": 8.328}, "sites": [["Zn", "8a", 0.125, 0.125, 0.125], ["Ga", "16d", 0.5, 0.5, 0.5], ["O", "32e", 0.2616, 0.2616, 0.2616]], "relaxed_in": "r²SCAN", "starting_structure": "a calculated one from the Materials Project"}, "values": {"energy_to_exchange_two_nearby_atoms_eV": 0.61}, "ground_state": {"method": "r²SCAN", "program": "dft", "energy_above_hull_meV_per_atom": 0, "magnetic_order": "none"}, "notes_on_the_results": {"notes": ["The pair is Ga–Zn (3.45 Å), whose exchange takes 0.61 eV.", "The mean distance to the atoms that were nearest to each site goes from 1.99 to 2.09 Å with Zn on Ga's site and from 1.97 to 1.87 Å with Ga on Zn's site.", "The crystal's gap in r²SCAN is 3.24 eV, and the swap leaves 4.0 electrons in it, about 0.6 eV above the valence band.", "A learned potential (PET-OMat) gave DFT its first guess, and found no other low minimum by pushing the atoms around this pair, leaving aside any in which it goes back.", "The remaining notes are on the crystal's structure and ground state.", "Learned potentials relaxed some other structures of this formula and put them higher, and DFT didn't calculate them, so one may still be lower."]}, "run_times": {"this_property": ["The learned potential PET-OMat, relaxations of a supercell with an antisite pair (84 atoms, 1 defect position): 51 s on 16 vCPUs (AMD EPYC).", "r²SCAN relaxation in a fixed cell, 2 runs (84 atoms, 8 k-points, 4 steps): 83 to 90 s each on 16 vCPUs (AMD EPYC).", "r²SCAN single point, 3 runs (84 atoms): from 79 s (3×3×3 k-mesh) to 1.9 min (8 k-points, spin-polarised) on 16 vCPUs (AMD EPYC), summing to 4.5 min.", "r²SCAN single point, 2 runs (14 atoms): 4 s (48 k-points) and 8 s (162 k-points) on 4 vCPUs (AMD EPYC).", "Together these used 2.2 vCPU-hours.", "Its runs, timed or not, include those on the perfect crystal."]}}